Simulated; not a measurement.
{"formula": "Ca4Pt3Au", "space_group": "P4/mmm", "property": "Bader charges", "method": {"name": "r²SCAN, with Bader's analysis of the density", "program": "our DFT code", "known_error": "In our tests on over 100 crystals, our DFT code's and VASP's mean charges of an element differed by 0.01 e in the median, and by about 0.3 e at most, in perchlorates, where our DFT code's match a calculation with all the electrons."}, "notes": ["A Bader charge is not an oxidation state: in a salt it's usually smaller, and in an alloy it also counts how the atoms share the space.", "Our own script averages the atoms' charges, and gives any maximum of the density on a bond between two like atoms of a non-metal or metalloid to those atoms.", "Electrons between the atoms, as in an electride, count as an atom's unless the density has a maximum there.", "The values leave out spin–orbit coupling."], "values": {"mean_charges_e": {"Ca": 1.38, "Pt": -1.47, "Au": -1.11}, "mean_basin_volumes_Å3": {"Ca": 12.8, "Pt": 30.4, "Au": 29.6}}, "structure": {"cell": {"a": 4.955, "c": 7.005}, "sites": [["Ca", "4i", 0, 0.5, 0.2422], ["Pt", "1a", 0, 0, 0], ["Pt", "1b", 0, 0, 0.5], ["Pt", "1c", 0.5, 0.5, 0], ["Au", "1d", 0.5, 0.5, 0.5]], "relaxed_in": "r²SCAN", "starting_structure": "a calculated one from the Alexandria database"}, "ground_state": {"method": "r²SCAN", "program": "our DFT code", "energy_above_hull_meV_per_atom": 33, "magnetic_order": "none"}, "run_times": {"this_property": ["Our DFT code, r²SCAN single point with Bader charges (8 atoms, 490 k-points): 18 s on 4 vCPUs (AMD EPYC)."]}}